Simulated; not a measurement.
{"formula": "Zn(NH3)CO3", "space_group": "Pna2_1", "property": "band gap", "method": {"name": "HSE06, without phonons or spin–orbit coupling, but for the values that name the coupling", "program": "dft"}, "structure": {"cell": {"a": 9.197, "b": 7.544, "c": 5.256}, "sites": [["Zn", "4a", 0.1426, 0.1825, 0], ["C", "4a", 0.122, 0.8616, 0.2578], ["O", "4a", 0.0148, 0.1065, 0.7241], ["O", "4a", 0.1606, 0.7188, 0.3731], ["O", "4a", 0.218, 0.9687, 0.1745], ["N", "4a", 0.0607, 0.3455, 0.2605], ["H", "4a", 0.0446, 0.6304, 0.7112], ["H", "4a", 0.0612, 0.2818, 0.4321], ["H", "4a", 0.11, 0.4654, 0.2861]], "relaxed_in": "r²SCAN+rVV10", "starting_structure": "a calculated one from the Materials Project"}, "values": {"band_gap_eV": 5.8, "gap_type": "direct", "valence_top_at": "Γ", "conduction_bottom_at": "Γ", "least_direct_gap_eV": 5.8, "band_gap_with_spin_orbit_eV": 5.8}, "ground_state": {"method": "r²SCAN+rVV10", "program": "dft", "energy_above_hull_meV_per_atom": 3, "band_gap_eV": 4.32, "magnetic_order": "none"}, "notes_on_the_results": {"notes": ["Spin–orbit coupling doesn't change the gap in r²SCAN on this structure, and so is taken not to change HSE06's."], "on_the_method": {"known_error": "In our tests on crystals other than halides to which it gave 4 to 6 eV, HSE06 missed 14 measured band gaps by 0.4 eV on average, nearly always too narrow, and 28 edges of absorption by as much, either way."}}, "run_times": {"this_property": ["HSE06 single point with band energies (36 atoms, 18 k-points, bands at 6 k-points): 27 s on 16 vCPUs (AMD EPYC).", "r²SCAN single point (36 atoms, 45 k-points): 16 s on 4 vCPUs (AMD EPYC).", "r²SCAN single point (36 atoms, 120 k-points): 16 s on 16 vCPUs (AMD EPYC).", "r²SCAN single point with band energies (36 atoms, 45 k-points, bands at 54 k-points): 19 s on 16 vCPUs (AMD EPYC).", "r²SCAN single point with band energies (36 atoms, 45 k-points, bands at 4 k-points): 25 s on 4 vCPUs (AMD EPYC).", "r²SCAN+SOC single point with band energies (36 atoms, 45 k-points, with a search for the band edges over many further k-points): 1.8 min on 16 vCPUs (AMD EPYC).", "Together these used 49 vCPU-minutes.", "Of these, the runs added for a study of the band edges with spin–orbit coupling (methods run: r²SCAN, r²SCAN+SOC) used 41 vCPU-minutes.", "A calculation may also rest on runs that weren't added for it."]}}